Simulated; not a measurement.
{"material": "amorphous SiO₂/largely crystalline HfO₂ with an oxide layer of 50% Ca and 50% La", "family": "dipole layers between amorphous silica and largely crystalline hafnia", "design": {"dopant": "Ca", "codopant": "La", "share": 50}, "added_cations_1e14_per_cm2": {"Ca": 3.63, "La": 3.63}, "method": "Learned potentials made this structure. NEP89 quenched the two films, and PET-MAD relaxed them, and then, with every mass set to 25 u, melted the middle of the stack at 5000 K, held it at 3200 K for 4.5 ps, cooled it to 1400 K in 9 ps and then to 100 K, and relaxed it. r²SCAN at 500 eV (PAW, Γ point, dipole correction) then relaxed it for up to 12 steps, towards 0.12 eV/Å. Atoms tagged 0 stayed where the potentials put them, and those tagged 2 moved as one body. The undoped stacks' and crystalline oxides' values were calculated beforehand in the DFT code, with the same PAW files. A threshold shift is the vacuum step of a blank, which is the same stack with a layer of HfO₂, less this stack's.", "check_against_measurements": "This method missed its check: for six elements, differences between mean shifts were 0.32 V off, where 0.25 was allowed and predicting no change gives 0.44. That supports a large change's direction, and not its size. The other quantities are unchecked. No measured shift was compared for Ca.", "limits": "There is no silicon channel, gate metal or fixed charge, and the layer was put at the interface by hand. The potentials have no explicit long-range electrostatics. PET-MAD's energies favour large dipoles more than r²SCAN's do, so it probably exaggerates differences between layers. The slab's free faces can set its gap. The melt's height is fixed by an assumed volume for each oxide, which the added thickness mostly repeats.", "note": "This is one small glass. Its step scatters from glass to glass by 0.6 to 1.2 V, depending on the layer, so only the mean of many is a prediction. A state's shares are as the DFT code divides it among the atoms, and another division would give other shares.", "zero_of_the_shifts": "The blank only adds HfO₂ to HfO₂, which should shift nothing, yet its vacuum step lies 0.26 ± 0.05 V from that of the stack with no layer, for an unknown cause. So the zero of these shifts is unsure by about that much, and those from the blank were mostly more negative than the measured ones.", "threshold_shift_of_all_cells_V": {"mean": -0.722, "standard_error": 0.076, "cells": 127, "mean_from_the_stack_with_no_layer": -0.454}, "r2SCAN": {"vacuum_step_hafnia_less_silica_eV": -1.619, "slab_gap_eV": 3.958, "highest_filled_state_shares": {"Si": 0.03, "O": 0.94, "Hf": 0.01, "La": 0.0, "Ca": 0.01}, "lowest_empty_state_shares": {"Si": 0.0, "O": 0.39, "Hf": 0.6, "La": 0.0, "Ca": 0.0}, "threshold_shift_V": 0.998, "largest_force_left_eV_per_angstrom": 0.114, "dopants": {"Ca": {"effective_coordination_number": 4.67, "oxygen_bond_angstrom": 2.295, "share_of_its_oxygens_on_Si": 0.83, "share_of_its_oxygens_on_Hf": 0.22}, "La": {"effective_coordination_number": 6.39, "oxygen_bond_angstrom": 2.461, "share_of_its_oxygens_on_Si": 0.71, "share_of_its_oxygens_on_Hf": 0.5}}, "Si_O_Si_bridges": 37, "oxygens_on_one_Si": 22, "O_O_bonds": 0}, "structure_from_the_learned_potentials": {"cell_angstrom": [10.5, 10.5, 29.0], "elements": "Si O O Si Si O O O O Si O O O Si O Si O Si O O O O Si O Si Si Si Si O O Si O O O Si Si Si Si O O O O Si O O O Si O O O O O O O O Si O O O O O O O O O Si O Si O Si O Si O O O Hf O O Hf O Hf Hf Hf O O Hf Hf O Hf O O O Hf O Hf O O O O O Hf Hf O O Hf O Hf O O O O O O Hf Hf O O Hf O O O O O Hf O Hf O O O Hf O Hf O O O Hf Hf O O Hf O O O O O La Ca O O Ca O O O La O La Ca O O O La Ca", "tags": "011110101110101011011100011100110011010010000101001111111101111000100001212211212121211222211211112122212211112111122122121122222212211212112121111111111111111111", "positions_angstrom": [[6.169, 8.598, 8.456], [0.746, 10.284, 11.681], [1.354, 2.724, 11.988], [9.827, 10.124, 10.979], [0.282, 9.291, 16.521], [3.147, 6.063, 6.697], [2.256, 6.896, 16.032], [7.966, 6.501, 5.954], [5.265, 8.059, 9.675], [4.572, 7.773, 11.093], [9.358, 5.121, 13.766], [3.481, 0.656, 8.117], [5.398, 6.457, 11.726], [1.668, 5.991, 7.387], [4.61, 9.079, 12.0], [1.436, 3.488, 6.088], [8.933, 1.637, 13.873], [7.913, 0.596, 13.18], [7.749, 8.847, 8.648], [0.288, 8.597, 18.03], [5.217, 1.21, 10.118], [1.351, 5.003, 10.834], [9.06, 3.06, 6.434], [9.16, 4.525, 7.078], [2.323, 1.757, 8.304], [1.214, 3.324, 10.523], [4.777, 4.933, 11.53], [2.483, 6.014, 10.223], [2.502, 4.258, 5.075], [5.231, 5.897, 5.297], [8.74, 7.774, 9.474], [9.122, 6.04, 16.42], [0.892, 1.212, 8.826], [1.892, 6.64, 8.867], [4.752, 4.97, 14.357], [9.614, 4.872, 15.342], [6.396, 6.218, 6.441], [1.758, 7.693, 14.674], [6.425, 4.864, 7.378], [9.197, 1.808, 7.467], [0.295, 8.381, 15.178], [5.918, 7.503, 7.297], [6.14, 3.351, 6.801], [2.119, 2.193, 6.752], [5.834, 2.175, 7.871], [2.48, 2.886, 9.493], [3.899, 4.96, 5.724], [2.856, 8.825, 14.329], [10.445, 3.09, 5.493], [4.702, 3.563, 6.052], [3.941, 6.14, 18.115], [6.904, 10.376, 14.17], [2.98, 7.332, 11.029], [4.344, 1.626, 12.524], [3.89, 4.705, 12.903], [5.527, 1.963, 11.532], [3.839, 5.093, 10.206], [10.227, 3.127, 9.774], [7.493, 2.953, 5.919], [5.751, 3.637, 11.328], [8.248, 7.02, 10.805], [9.926, 8.737, 10.109], [9.131, 0.736, 9.99], [9.209, 6.753, 8.285], [0.376, 6.528, 6.467], [5.028, 0.92, 8.535], [8.698, 9.941, 12.212], [9.854, 1.72, 8.95], [5.696, 10.062, 8.035], [9.309, 6.097, 6.837], [1.32, 4.409, 7.448], [3.823, 2.856, 16.451], [7.296, 10.233, 22.107], [1.589, 10.25, 16.504], [2.042, 2.498, 23.873], [5.546, 3.869, 22.398], [6.214, 4.454, 14.149], [2.118, 6.444, 19.857], [3.798, 6.453, 23.5], [3.566, 8.662, 18.031], [2.046, 3.868, 22.4], [8.985, 10.168, 18.669], [9.045, 9.119, 22.4], [2.067, 8.971, 20.184], [5.548, 5.308, 23.924], [7.427, 2.287, 19.8], [0.465, 7.515, 19.792], [7.294, 7.707, 21.916], [0.298, 6.454, 23.5], [0.293, 7.706, 21.916], [9.045, 7.749, 23.873], [5.53, 8.862, 20.262], [3.789, 7.556, 19.754], [5.547, 0.058, 23.923], [4.232, 7.345, 16.485], [10.317, 5.91, 18.865], [6.016, 6.082, 16.815], [8.981, 3.634, 20.172], [2.043, 7.748, 23.875], [7.168, 3.547, 18.232], [2.045, 9.118, 22.402], [7.297, 6.454, 23.5], [3.79, 7.706, 21.917], [7.023, 1.564, 12.1], [0.296, 1.205, 23.498], [0.296, 10.232, 22.11], [0.312, 2.216, 19.828], [5.54, 3.372, 20.231], [1.208, 6.808, 13.442], [0.028, 3.312, 18.109], [0.292, 2.456, 21.914], [4.189, 3.536, 17.988], [0.274, 0.727, 18.416], [8.925, 4.608, 18.118], [7.11, 7.69, 19.85], [9.046, 0.057, 23.924], [3.789, 2.456, 21.914], [5.691, 4.989, 18.576], [0.297, 4.983, 22.111], [2.046, 0.057, 23.924], [4.757, 1.751, 15.88], [5.543, 2.499, 23.869], [2.041, 1.144, 20.099], [3.652, 2.407, 19.778], [2.048, 5.306, 23.925], [3.796, 1.205, 23.498], [9.043, 2.499, 23.869], [3.796, 4.982, 22.11], [5.543, 7.749, 23.872], [9.046, 3.87, 22.398], [8.842, 3.637, 16.094], [7.296, 1.206, 23.496], [3.795, 10.232, 22.11], [9.383, 10.144, 16.535], [7.819, 7.582, 14.468], [5.545, 9.12, 22.399], [2.336, 10.304, 18.512], [7.291, 2.458, 21.913], [4.007, 0.86, 18.596], [7.469, 7.376, 16.392], [9.047, 5.308, 23.924], [9.043, 8.689, 20.23], [7.297, 4.985, 22.108], [2.032, 3.64, 20.108], [2.251, 2.56, 16.72], [0.073, 1.928, 16.094], [6.28, 0.343, 16.37], [7.6, 5.996, 18.858], [3.801, 4.24, 15.497], [1.576, 4.563, 13.339], [0.678, 4.449, 15.5], [9.072, 1.064, 20.217], [7.682, 8.572, 18.053], [1.85, 4.973, 17.768], [4.583, 6.565, 14.606], [2.769, 0.045, 12.687], [5.809, 8.424, 13.785], [5.763, 8.599, 16.086], [7.357, 0.814, 18.403], [5.473, 6.328, 20.072], [9.383, 7.388, 12.834], [7.836, 3.552, 13.112]]}, "structure_after_r2SCAN": {"cell_angstrom": [10.5, 10.5, 29.0], "elements": "Si O O Si Si O O O O Si O O O Si O Si O Si O O O O Si O Si Si Si Si O O Si O O O Si Si Si Si O O O O Si O O O Si O O O O O O O O Si O O O O O O O O O Si O Si O Si O Si O O O Hf O O Hf O Hf Hf Hf O O Hf Hf O Hf O O O Hf O Hf O O O O O Hf Hf O O Hf O Hf O O O O O O Hf Hf O O Hf O O O O O Hf O Hf O O O Hf O Hf O O O Hf Hf O O Hf O O O O O La Ca O O Ca O O O La O La Ca O O O La Ca", "tags": "011110101110101011011100011100110011010010000101001111111101111000100001212211212121211222211211112122212211112111122122121122222212211212112121111111111111111111", "positions_angstrom": [[6.169, 8.598, 8.456], [0.675, 10.287, 11.731], [1.308, 2.676, 11.976], [9.782, 10.114, 10.988], [-0.0, 9.326, 16.278], [3.147, 6.063, 6.697], [1.918, 6.813, 15.88], [7.966, 6.501, 5.954], [5.231, 8.081, 9.654], [4.503, 7.77, 11.044], [9.158, 5.133, 13.576], [3.481, 0.656, 8.117], [5.359, 6.462, 11.669], [1.668, 5.991, 7.387], [4.483, 9.086, 11.945], [1.436, 3.488, 6.088], [8.83, 1.585, 13.83], [7.796, 0.56, 13.126], [7.749, 8.847, 8.648], [-0.011, 8.597, 17.757], [5.204, 1.192, 10.106], [1.371, 4.952, 10.799], [9.06, 3.06, 6.434], [9.16, 4.525, 7.078], [2.323, 1.757, 8.304], [1.202, 3.288, 10.511], [4.762, 4.938, 11.399], [2.485, 5.971, 10.188], [2.502, 4.258, 5.075], [5.231, 5.897, 5.297], [8.713, 7.764, 9.455], [8.95, 6.076, 16.228], [0.892, 1.212, 8.826], [1.892, 6.64, 8.867], [4.51, 4.924, 14.189], [9.405, 4.908, 15.15], [6.396, 6.218, 6.441], [1.531, 7.667, 14.533], [6.425, 4.864, 7.378], [9.197, 1.808, 7.467], [0.074, 8.417, 14.934], [5.918, 7.503, 7.297], [6.14, 3.351, 6.801], [2.119, 2.193, 6.752], [5.834, 2.175, 7.871], [2.483, 2.874, 9.498], [3.899, 4.96, 5.724], [2.753, 8.73, 14.39], [10.445, 3.09, 5.493], [4.702, 3.563, 6.052], [3.641, 6.196, 17.882], [6.743, 10.358, 14.081], [2.942, 7.274, 11.027], [4.262, 1.682, 12.457], [3.781, 4.66, 12.684], [5.472, 1.982, 11.491], [3.869, 5.108, 10.048], [10.218, 3.127, 9.756], [7.493, 2.953, 5.919], [5.749, 3.642, 11.261], [8.131, 6.99, 10.726], [9.881, 8.701, 10.159], [9.13, 0.723, 9.976], [9.209, 6.753, 8.285], [0.376, 6.528, 6.467], [5.028, 0.92, 8.535], [8.6, 9.929, 12.172], [9.854, 1.72, 8.95], [5.696, 10.062, 8.035], [9.309, 6.097, 6.837], [1.32, 4.409, 7.448], [3.494, 2.83, 16.223], [6.994, 10.295, 21.84], [1.291, 10.306, 16.258], [1.74, 2.559, 23.606], [5.244, 3.931, 22.131], [5.977, 4.395, 14.145], [1.818, 6.509, 19.618], [3.496, 6.514, 23.234], [3.256, 8.716, 17.769], [1.744, 3.929, 22.133], [8.682, 10.226, 18.42], [8.743, 9.181, 22.133], [1.776, 9.038, 19.916], [5.247, 5.369, 23.657], [7.121, 2.356, 19.538], [0.163, 7.573, 19.537], [6.992, 7.769, 21.649], [-0.004, 6.516, 23.234], [-0.009, 7.768, 21.649], [8.744, 7.81, 23.606], [5.235, 8.932, 19.993], [3.486, 7.604, 19.483], [5.246, 0.119, 23.656], [3.912, 7.384, 16.205], [9.99, 5.944, 18.708], [5.664, 6.06, 16.522], [8.656, 3.707, 19.928], [1.741, 7.809, 23.608], [6.876, 3.626, 17.986], [1.743, 9.18, 22.135], [6.996, 6.516, 23.233], [3.489, 7.768, 21.65], [6.953, 1.559, 12.064], [-0.006, 1.266, 23.231], [-0.006, 10.294, 21.843], [0.019, 2.238, 19.578], [5.24, 3.44, 19.98], [1.053, 6.804, 13.269], [-0.308, 3.33, 17.886], [-0.01, 2.518, 21.647], [3.939, 3.567, 17.704], [-0.006, 0.722, 18.216], [8.638, 4.657, 17.884], [6.803, 7.764, 19.592], [8.744, 0.119, 23.657], [3.487, 2.518, 21.647], [5.387, 5.055, 18.291], [-0.004, 5.045, 21.844], [1.745, 0.118, 23.657], [4.354, 1.672, 15.624], [5.241, 2.561, 23.602], [1.769, 1.205, 19.838], [3.369, 2.464, 19.515], [1.747, 5.368, 23.658], [3.494, 1.267, 23.232], [8.741, 2.561, 23.602], [3.494, 5.044, 21.843], [5.242, 7.81, 23.605], [8.744, 3.932, 22.131], [8.542, 3.696, 15.832], [6.995, 1.267, 23.23], [3.493, 10.294, 21.843], [9.107, 10.174, 16.295], [7.612, 7.527, 14.382], [5.243, 9.182, 22.132], [2.075, 10.372, 18.249], [6.99, 2.52, 21.646], [3.78, 0.893, 18.394], [7.191, 7.329, 16.275], [8.745, 5.369, 23.657], [8.748, 8.75, 19.978], [6.995, 5.046, 21.841], [1.74, 3.692, 19.844], [1.954, 2.529, 16.629], [-0.246, 1.937, 15.874], [5.91, 0.302, 16.226], [7.285, 6.144, 18.433], [3.43, 4.168, 15.206], [1.51, 4.558, 13.272], [0.441, 4.422, 15.326], [8.762, 1.127, 19.97], [7.356, 8.682, 17.826], [1.559, 4.986, 17.575], [4.282, 6.515, 14.382], [2.711, 0.082, 12.72], [5.692, 8.375, 13.661], [5.505, 8.572, 15.898], [7.095, 0.912, 18.119], [5.208, 6.39, 19.808], [9.224, 7.376, 12.726], [7.632, 3.522, 13.166]]}, "run_times": ["melt and quench of 2 cells with the learned potential PET-MAD, 64 runs (162 atoms): 2,109 to 5,651 s each on 4 vCPUs (AMD EPYC, Intel Xeon).", "r²SCAN relaxation, 128 runs (162 atoms): 99 to 1,797 s each on 16 vCPUs (AMD EPYC, Intel Xeon).", "HSE06 single point, 4 runs (162 atoms): 420 to 709 s each on 16 vCPUs (AMD EPYC)."]}